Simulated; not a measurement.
{"step": "OH* → H* + O*", "covered_by": "CH3C*, 6 in the cell, or 6.0 a nm²", "face": "Rh(111)", "about": "Part of a network of reactions for the thermal atomic layer deposition of Rh on itself. The slab was cut from the crystal at rev-vdW-DF2's lattice (a = 3.811 Å), and is 6.6 Å thick, with its lowest 50% of atoms held. In rev-vdW-DF2's tests of this slab with Cl, CO and an adatom, a finer k-mesh than the energies' moved an energy of adsorption by up to 0.01 eV (0.6%), a wider cell (where the site was the same) by 0.04 eV (2.1%), and more held layers by 0.06 eV (3.0%), where the percentages are of those energies' mean size. The clean slab has no moment in rev-vdW-DF2, but r²SCAN+rVV10 has a magnetic state that is 3 meV an atom lower, which isn't used.", "method": "Plane-wave PAW DFT in our DFT code. rev-vdW-DF2 made the structures and vibrations, from starts that learned potentials proposed, and r²SCAN+rVV10, optB88-vdW and RPBE are single points on those structures. optB88-vdW is close kin to rev-vdW-DF2, so their agreement shows little. RPBE has no dispersion, so it binds large fragments too weakly, to the slab and to each other. A star marks what is adsorbed. Energies are electronic, with no zero-point energy unless they say so. PET-MAD ran with D3 dispersion. The slab is Rh64, with its lowest 32 atoms held, in a cell of 1.01 nm² by 22.5 Å, with a dipole correction. Its k-mesh is 2×2 shifted for structures and 3×3 shifted for energies, which are extrapolated from a Gaussian smearing of 0.2 eV. Each energy had a search for lower electronic states. rev-vdW-DF2's also tested for a magnet, and the other methods have spin only where it found one. In a bond or a structure the slab's atoms are marked (s) and the layer's (l), and z is from the slab's highest atom under the layer alone. Atoms count as bonded within 1.22 times the sum of their covalent radii plus 0.1 Å, and hollows of different stacking aren't told apart. Wavenumbers are with the slab held still, so by the reduced mass the stretch of a bond to one of its atoms is too low, by up to about half where that atom is much the lighter. The layer is held still too, so the stretch of a heavy atom's bond to one of its light atoms can be several times too low. The layer's copies are spectators, and whatever the equation names is added to them. Every structure has that same count, which stay whole on the slab but are arranged anew, and its energy is taken against the layer alone, as its own search arranged it, which needn't be the lowest way. What is added can squeeze the spectators into the rest of a small cell, which can cost more than on a wide face at this coverage. Only a metal atom that is added, bare or in a complex, may bond to spectators, and not if one of its ligands is their like. Any other bond to one counts as another species, and so as another step. Whether such a layer would form, or last at a process's temperature, isn't tested here. Each reactant and product is at its lowest found, in a cell of its own with the whole layer.", "the_layer_alone_in_rev-vdW-DF2": {"copies_by_their_bonds": {"C to 3 Rh": 6}}, "search": "The learned potential PET-MAD began 18 scans and 40 guesses with the bonds half made, tried tops in 112 further arrangements of the spectators, and refined the lowest. DFT tried 3 of its lowest paths, and a lower one may exist. Moves between sites, of the spectators too, are taken to be faster than the step.", "known_errors": ["Against 15 barriers of small molecules on Ru, Rh, Ir and NiAl, derived from measurements (three are those of functionals that match molecular beams, one of them RPBE), the mean absolute error was 0.41 eV (46% of the mean size) in rev-vdW-DF2, 0.50 (55%) in r²SCAN+rVV10, 0.35 (39%) in optB88-vdW and 0.16 (18%) in RPBE. On average rev-vdW-DF2 put the 7 from the gas 0.56 eV (77%) too low, the 5 splittings on the surface 0.29 eV (31%) too low and the 3 recombinations 0.28 eV (22%) too high. In rev-vdW-DF2, 29 differences between them of over 0.2 eV (0.87 on average) were 58% off, and 86% had the right sign. So rev-vdW-DF2 missed our pass mark (0.2 eV and 25%, with differences under 50% off and 85% right in sign). RPBE met it. Trends between faces are barely tested. No measured case had a halogen, a precursor or a large ligand, or was on Mo or a silicide.", "That check is of clean faces. Among spectators only two values were checked, water's binding among O on Ru and CO's barrier to burning among O on Rh (with 0.44 of a layer, against the measured 0.5), and the mean absolute error was 0.18 eV (20% of the mean size) in rev-vdW-DF2, 0.33 (37%) in r²SCAN+rVV10, 0.18 (21%) in optB88-vdW and 0.27 (30%) in RPBE. These are too few for a pass.", "A lower arrangement may exist. A fragment that is no step's reactant has seldom had such a start.", "Of 161 random states and tops on covered faces, a search twice as long from another seed found one lower by over 0.1 eV for 29 (18%), by 1.12 eV at most, and only a higher one for 25. It found one for 1 of the 2 that had none.", "In 14 random cases with no spin in the narrower cells, VASP's r²SCAN+rVV10 gave the saddles' heights over their two ends within 0.008 eV of this program's on average (1.0% of their mean size), and 0.04 eV at worst."], "outcome": "The top is a saddle that was converged on DFT's forces, with a negative curvature along its mode. DFT relaxations from its two sides gave the structures before and after it. Those could stop at 0.05 eV/Å, so either may be a shelf and no true minimum.", "top_above_the_reactants_eV": {"covered": {"rev-vdW-DF2": 0.92, "r²SCAN+rVV10": 1.0, "optB88-vdW": 0.98, "RPBE": 1.01, "range": "0.09 eV, 9% of their mean size (0.08 eV without RPBE)"}, "clean": {"rev-vdW-DF2": 1.0, "r²SCAN+rVV10": 1.11, "optB88-vdW": 1.05, "RPBE": 0.97}}, "top_above_the_products_eV": {"covered": {"rev-vdW-DF2": 1.12, "r²SCAN+rVV10": 1.25, "optB88-vdW": 1.11, "RPBE": 1.09, "range": "0.16 eV, 14% of their mean size (0.14 eV without RPBE)"}, "clean": {"rev-vdW-DF2": 1.29, "r²SCAN+rVV10": 1.4, "optB88-vdW": 1.3, "RPBE": 1.27}}, "reaction_energy_eV": {"covered": {"rev-vdW-DF2": -0.2, "r²SCAN+rVV10": -0.25, "optB88-vdW": -0.13, "RPBE": -0.08, "range": "0.17 eV, 103% of their mean size (0.12 eV without RPBE)", "signs": "agree"}, "clean": {"rev-vdW-DF2": -0.29, "r²SCAN+rVV10": -0.29, "optB88-vdW": -0.25, "RPBE": -0.3}}, "rise_of_the_top_from_the_clean_face_eV": {"rev-vdW-DF2": 0.11, "r²SCAN+rVV10": 0.11, "optB88-vdW": 0.1, "RPBE": 0.22, "range": "0.12 eV, 89% of their mean size (0.01 eV without RPBE)", "signs": "agree"}, "rates": {"about": "By transition-state theory, at kT/h over the highest in free energy of the top and the two sides, with no tunnelling, diffusion or count of equivalent paths. Where two fragments meet, a constant is per site, and is to be multiplied by both coverages. The adsorbate's atoms vibrate harmonically on a rigid slab, with imaginary modes and those under 50 cm⁻¹ raised to that, which understates the entropy of what is loosely bound. They leave out the layer's own vibrations and the entropy of its arrangements.", "°C": [200, 300, 400], "forward": {"rev-vdW-DF2_zero_point_change_to_the_top_eV": -0.18, "rev-vdW-DF2_prefactor_over_the_top_at_300_°C_per_s": "6.1e+12", "log10_rate_constant_per_s": {"rev-vdW-DF2": [4.8, 6.3, 7.3], "r²SCAN+rVV10": [4.0, 5.6, 6.7], "optB88-vdW": [4.2, 5.7, 6.8], "RPBE": [3.9, 5.5, 6.6], "range": [0.9, 0.8, 0.7], "range_without_RPBE": [0.8, 0.7, 0.6]}}, "backward": {"rev-vdW-DF2_zero_point_change_to_the_top_eV": -0.06, "rev-vdW-DF2_prefactor_over_the_top_at_300_°C_per_s": "1.6e+13", "log10_rate_constant_per_s": {"rev-vdW-DF2": [1.8, 3.9, 5.3], "r²SCAN+rVV10": [0.4, 2.7, 4.3], "optB88-vdW": [2.0, 4.0, 5.4], "RPBE": [2.1, 4.1, 5.5], "range": [1.7, 1.4, 1.2], "range_without_RPBE": [1.6, 1.3, 1.1]}}}, "in_rev-vdW-DF2": {"apart": {"OH*": "O to 2 Rh", "H*": "H to 3 Rh", "O*": "O to 3 Rh"}, "along_the_path": {"before": {"eV_against_the_top_on_the_structures_mesh": -0.89, "parting_O1–H2_Å": 0.98, "bonded": "O to 2 Rh"}, "top": {"eV_against_the_top_on_the_structures_mesh": 0.0, "parting_O1–H2_Å": 1.44, "bonded": "O to 2 Rh; H to 1 Rh"}, "after": {"eV_against_the_top_on_the_structures_mesh": -1.02, "parting_O1–H2_Å": 2.71, "bonded": "O to 3 Rh; H to 3 Rh"}}, "at_the_top": {"bonds_to_the_slab_Å": {"O1–Rh(s)": [2.02, 2.08], "H2–Rh(s)": [1.74]}, "bader_charge_e": -0.62, "bader_charges_e": {"O1": -0.8, "H2": 0.17}, "work_function_eV": {"the_layer_alone": 3.76, "with_it": 3.84}, "wavenumbers_cm-1": "1131i 210 317 472 610 1123", "to_the_nearest_spectators_Å": ["O1–H(l) 2.59", "H2–C(l) 2.72", "O1–C(l) 3.04"], "structure_Å": "O1 0.00 0.00 1.41; H2 1.28 -0.65 1.25; Rh(s) -0.48 -1.41 -0.04; Rh(s) 0.85 0.98 -0.15; Rh(s) 2.23 -1.37 -0.02; H(l) -2.05 -0.33 2.96; C(l) 3.56 -2.14 1.25; C(l) -0.48 -2.99 1.19"}}, "run_times": ["a search for a fragment's layers with the learned potential PET-MAD (124 atoms): 2,012 s on 16 vCPUs (AMD EPYC).", "anneals by molecular dynamics, and relaxations with a learned potential, and not DFT (94 atoms): 91 s on one shared H100.", "relaxations with a learned potential, and not DFT (94 atoms): 1 s on one shared H100.", "rev-vdW-DF2 relaxation of a slab in our DFT code, 4 runs (94 atoms): 40 to 69 s each on 16 vCPUs (AMD EPYC).", "rev-vdW-DF2 single point on a slab in our DFT code, with a search for lower electronic states, 3 runs (94 to 96 atoms): 53 to 330 s each on 16 vCPUs (AMD EPYC, Intel Xeon).", "a search for a fragment's poses with the learned potential PET-MAD (66 atoms): 67 s on 16 vCPUs (AMD EPYC).", "a search for a step's saddles with the learned potential PET-MAD, 2 runs (66 to 96 atoms): 417 to 1,778 s each on 16 vCPUs (AMD EPYC, Intel Xeon).", "a search for a fragment's poses among spectators with the learned potential PET-MAD (96 atoms): 342 s on 16 vCPUs (Intel Xeon).", "rev-vdW-DF2 search for a saddle and its ends in our DFT code, with the learned potential PET-MAD choosing the steps (96 atoms): 1,894 s on 16 vCPUs (Intel Xeon).", "r²SCAN+rVV10 single point on a slab in our DFT code, with a search for lower electronic states, 2 runs (94 to 96 atoms): 163 to 261 s each on 16 vCPUs (AMD EPYC).", "optB88-vdW single point on a slab in our DFT code, with a search for lower electronic states, 2 runs (94 to 96 atoms): 43 to 87 s each on 16 vCPUs (AMD EPYC, Intel Xeon).", "RPBE single point on a slab in our DFT code, with a search for lower electronic states, 2 runs (94 to 96 atoms): 41 to 45 s each on 16 vCPUs (AMD EPYC).", "rev-vdW-DF2 force constants of an adsorbate by finite differences in our DFT code (96 atoms): 217 s on 16 vCPUs (Intel Xeon)."]}